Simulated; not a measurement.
{"series": "Added H atoms in amorphous In–Ga–Zn oxide (In:Ga:Zn = 1:3:6)", "what_changes": "the site", "about": "These values are gathered from the members' own records, and the series may have further members that aren't given here. A pair of members is compared in the methods that have both. The methods disagree on it if two put it in opposite orders, each by more than any stated margin, and it's otherwise too close to tell if one is within that margin. Signs are counted likewise. A percentage is null where the mean size is within the margin. Agreement between methods doesn't show that they're right.", "quantities": [{"quantity": "the level (+1/−1) from the conduction edge, in eV", "methods_and_checks": ["Plane-wave PAW DFT, in periodic amorphous cells of about 72 metal atoms that a learned potential quenched and r²SCAN relaxed. r²SCAN found the structures, and the hybrids are single points there. DD-PBE0 has 1/ε∞ of exact exchange, and HISS is a double range-separated hybrid. \"HSE06, relaxed\" is no single point, but has each structure converged again in HSE06. At each charge DFT relaxed starting structures about the site, and for a full shell that stayed there a learned potential proposed more. The lowest form at the site was taken, which needn't be the lowest in the cell. Where hops were searched, it then settled, step by step, into any lower minimum that it reaches with its electrons kept, either over less than 0.2 eV or, if that minimum is no hop away, by a way no higher than its lowest hop. Values are for the settled form unless they say otherwise. H was searched throughout one sphere, of radius 3.5 Å about an O, so its forms lie at different places. At +1 it's a hydroxyl. At −1 it was searched as H⁻ on metal, and separately as a hydroxyl beside two electrons that metals trap within 4.2 Å of the H, and a level takes the lower of those in each method unless it says otherwise. That second search mostly began by drawing two metals together as the O between them made way. It had no learned potential, hops or settling, so how fast its form arises is unknown, and charge 0 wasn't started from it. A formation energy has the Fermi level at the conduction edge, counts O from ½O₂ and H from ½H₂ at rest, and has Kumagai and Oba's correction for a charge's images. A level (q/q′) is the Fermi level at which those charges tie. Levels are counted from the same method's conduction edge in the perfect cell, with its atoms at rest, so a negative one is in the gap and a positive one in the band. A site that has no such form, as one that traps nothing, has no value. From each method's conduction edge, 29 levels lay on average 0.57 eV higher in r²SCAN than in the RPA with G₀W₀'s edge, and 0.40 higher in HSE06 (19 and 14% of G₀W₀'s gap). DD-PBE0's and HISS's differed from the RPA's by 2 and 5% of it (root mean squares), though their gaps are 17% wider. In a larger sample r²SCAN's offset from the RPA was about 60% greater in Ga₂O₃ than in In-rich films, and HSE06's 35% (from seven and eight levels), so both probably understate a fall in levels with Ga. Shallow forms may ionise in a larger cell, and are commonest in films with little Ga. We found no measured thermodynamic level or formation energy of this defect in an amorphous film, so those and their trends with composition are unchecked. r²SCAN and HSE06 make H a shallow donor in crystalline ZnO, In₂O₃ and β-Ga₂O₃, as H or muonium is observed to be, while DD-PBE0 and HISS put its (+1/−1) level 0.3 eV under β-Ga₂O₃'s conduction edge. In dense amorphous InGaZnO₄ each method makes the lowest H⁺ stabler than the lowest H⁻ up to the conduction edge, in all eight cells, and in HSE06 no neutral atom was stable at any of 58 sites, as measured carriers and muons imply. A hydroxyl beside two trapped electrons, which was searched after that check, is stabler than the cell's lowest H⁺ at the edge in one of them in DD-PBE0 and HISS, and in none in r²SCAN or HSE06. With no bar set, H⁻'s filled level there (at the 50 or so sites where it stood out from the valence band) was on average 27% shallower in HSE06 than a measured state that grows with H but may be OH's, and 3 to 6% deeper in HISS and DD-PBE0. Five of hydrogen's harmonic wavenumbers in crystalline ZnO and In₂O₃ were 5.3% from measured ones in r²SCAN (root mean square, with the stretches' anharmonicity taken out), which just misses our bar of 5%. HSE06's gap of amorphous InGaZnO₄ is 21% under measured ones, and DD-PBE0's and HISS's are 8 to 9% over."], "members": [{"member": "cell 1, site 138", "r²SCAN": 0.33, "HSE06": 0.14, "DD-PBE0": -0.28, "HISS": -0.07, "HSE06, relaxed": 0.11}, {"member": "cell 1, site 139", "r²SCAN": 0.4, "HSE06": 0.23, "DD-PBE0": -0.18, "HISS": 0.04, "HSE06, relaxed": 0.2}, {"member": "cell 1, site 88", "note": "Its trapped form is shallow in r²SCAN.", "r²SCAN": 0.58, "HSE06": 0.45, "DD-PBE0": 0.05, "HISS": 0.16, "HSE06, relaxed": 0.4}, {"member": "cell 1, site 99", "r²SCAN": 0.59, "HSE06": 0.35, "DD-PBE0": -0.08, "HISS": 0.1, "HSE06, relaxed": 0.32}, {"member": "cell 2, site 124", "r²SCAN": 0.43, "HSE06": 0.21, "DD-PBE0": -0.22, "HISS": -0.1, "HSE06, relaxed": 0.18}, {"member": "cell 2, site 127", "r²SCAN": 0.59, "HSE06": 0.37, "DD-PBE0": -0.06, "HISS": 0.02, "HSE06, relaxed": 0.34}, {"member": "cell 2, site 146", "r²SCAN": 0.51, "HSE06": 0.28, "DD-PBE0": -0.16, "HISS": -0.09, "HSE06, relaxed": 0.25}, {"member": "cell 2, site 80", "note": "Its trapped form is shallow in r²SCAN.", "r²SCAN": 0.8, "HSE06": 0.62, "DD-PBE0": 0.23, "HISS": 0.43}, {"member": "cell 3, site 112", "note": "Its trapped form is shallow in r²SCAN.", "r²SCAN": 0.86, "HSE06": 0.7, "DD-PBE0": 0.29, "HISS": 0.5, "HSE06, relaxed": 0.67}, {"member": "cell 3, site 120", "r²SCAN": 0.6, "HSE06": 0.4, "DD-PBE0": -0.06, "HISS": 0.03, "HSE06, relaxed": 0.38}, {"member": "cell 3, site 127", "note": "Its trapped form is shallow in r²SCAN.", "r²SCAN": 0.68, "HSE06": 0.48, "DD-PBE0": 0.06, "HISS": 0.23, "HSE06, relaxed": 0.46}, {"member": "cell 3, site 132", "note": "Its trapped form is shallow in r²SCAN.", "HSE06": 0.62, "DD-PBE0": 0.21, "HISS": 0.41}, {"member": "cell 4, site 107", "note": "Its defect led to a lower form of the cell.", "r²SCAN": 0.37, "HSE06": 0.11, "DD-PBE0": -0.36, "HISS": -0.33, "HSE06, relaxed": 0.08}, {"member": "cell 4, site 108", "note": "Its defect led to a lower form of the cell.", "r²SCAN": 0.63, "HSE06": 0.42, "DD-PBE0": -0.05, "HISS": -0.01, "HSE06, relaxed": 0.39}, {"member": "cell 4, site 70", "r²SCAN": 0.19, "HSE06": -0.08, "DD-PBE0": -0.53, "HISS": -0.43, "HSE06, relaxed": -0.14}, {"member": "cell 4, site 91", "r²SCAN": 0.49, "HSE06": 0.22, "DD-PBE0": -0.23, "HISS": -0.17, "HSE06, relaxed": 0.19}, {"member": "cell 5, site 100", "r²SCAN": 0.85, "HSE06": 0.57, "DD-PBE0": 0.11, "HISS": 0.14, "HSE06, relaxed": 0.55}, {"member": "cell 5, site 106", "r²SCAN": 0.76, "HSE06": 0.54, "DD-PBE0": 0.09, "HISS": 0.19, "HSE06, relaxed": 0.51}, {"member": "cell 5, site 107", "r²SCAN": 0.7, "HSE06": 0.44, "DD-PBE0": -0.03, "HISS": -0.05, "HSE06, relaxed": 0.41}, {"member": "cell 5, site 132", "HSE06": 0.53, "DD-PBE0": 0.1, "HISS": 0.2, "HSE06, relaxed": 0.51}, {"member": "cell 6, site 112", "note": "Its trapped form is shallow in r²SCAN.", "HSE06": 0.61, "DD-PBE0": 0.2, "HISS": 0.37, "HSE06, relaxed": 0.59}, {"member": "cell 6, site 124", "note": "Its trapped form is shallow in r²SCAN.", "r²SCAN": 0.6, "HSE06": 0.37, "DD-PBE0": -0.07, "HISS": 0.01, "HSE06, relaxed": 0.34}, {"member": "cell 6, site 73", "r²SCAN": 0.73, "HSE06": 0.53, "DD-PBE0": 0.09, "HISS": 0.19, "HSE06, relaxed": 0.5}, {"member": "cell 6, site 96", "r²SCAN": 0.73, "HSE06": 0.47, "DD-PBE0": 0.04, "HISS": 0.2, "HSE06, relaxed": 0.44}, {"member": "cell 7, site 102", "r²SCAN": 0.44, "HSE06": 0.21, "DD-PBE0": -0.25, "HISS": -0.17, "HSE06, relaxed": 0.18}, {"member": "cell 7, site 151", "HSE06": 0.63, "DD-PBE0": 0.22, "HISS": 0.47, "HSE06, relaxed": 0.6}, {"member": "cell 7, site 73", "r²SCAN": 0.34, "HSE06": 0.12, "DD-PBE0": -0.32, "HISS": -0.16, "HSE06, relaxed": 0.1}, {"member": "cell 7, site 91", "note": "Its trapped form is shallow in r²SCAN.", "r²SCAN": 0.4, "HSE06": 0.19, "DD-PBE0": -0.23, "HISS": -0.05, "HSE06, relaxed": 0.18}, {"member": "cell 8, site 103", "HSE06": 0.71, "DD-PBE0": 0.29, "HISS": 0.41, "HSE06, relaxed": 0.69}, {"member": "cell 8, site 110", "HSE06": 0.71, "DD-PBE0": 0.29, "HISS": 0.51, "HSE06, relaxed": 0.68}, {"member": "cell 8, site 132", "r²SCAN": 0.64, "HSE06": 0.47, "DD-PBE0": 0.03, "HISS": 0.2, "HSE06, relaxed": 0.45}, {"member": "cell 8, site 78", "r²SCAN": 0.9, "HSE06": 0.71, "DD-PBE0": 0.27, "HISS": 0.45, "HSE06, relaxed": 0.69}]}, {"quantity": "the level (+1/−1) from the conduction edge once each charge has made the most downhill of its lowest few hops, if any, in eV", "methods_and_checks": ["Plane-wave PAW DFT, in periodic amorphous cells of about 72 metal atoms that a learned potential quenched and r²SCAN relaxed. r²SCAN found the structures, and the hybrids are single points there. DD-PBE0 has 1/ε∞ of exact exchange, and HISS is a double range-separated hybrid. \"HSE06, relaxed\" is no single point, but has each structure converged again in HSE06. At each charge DFT relaxed starting structures about the site, and for a full shell that stayed there a learned potential proposed more. The lowest form at the site was taken, which needn't be the lowest in the cell. Where hops were searched, it then settled, step by step, into any lower minimum that it reaches with its electrons kept, either over less than 0.2 eV or, if that minimum is no hop away, by a way no higher than its lowest hop. Values are for the settled form unless they say otherwise. H was searched throughout one sphere, of radius 3.5 Å about an O, so its forms lie at different places. At +1 it's a hydroxyl. At −1 it was searched as H⁻ on metal, and separately as a hydroxyl beside two electrons that metals trap within 4.2 Å of the H, and a level takes the lower of those in each method unless it says otherwise. That second search mostly began by drawing two metals together as the O between them made way. It had no learned potential, hops or settling, so how fast its form arises is unknown, and charge 0 wasn't started from it. A formation energy has the Fermi level at the conduction edge, counts O from ½O₂ and H from ½H₂ at rest, and has Kumagai and Oba's correction for a charge's images. A level (q/q′) is the Fermi level at which those charges tie. Levels are counted from the same method's conduction edge in the perfect cell, with its atoms at rest, so a negative one is in the gap and a positive one in the band. A site that has no such form, as one that traps nothing, has no value. From each method's conduction edge, 29 levels lay on average 0.57 eV higher in r²SCAN than in the RPA with G₀W₀'s edge, and 0.40 higher in HSE06 (19 and 14% of G₀W₀'s gap). DD-PBE0's and HISS's differed from the RPA's by 2 and 5% of it (root mean squares), though their gaps are 17% wider. In a larger sample r²SCAN's offset from the RPA was about 60% greater in Ga₂O₃ than in In-rich films, and HSE06's 35% (from seven and eight levels), so both probably understate a fall in levels with Ga. Shallow forms may ionise in a larger cell, and are commonest in films with little Ga. We found no measured thermodynamic level or formation energy of this defect in an amorphous film, so those and their trends with composition are unchecked. r²SCAN and HSE06 make H a shallow donor in crystalline ZnO, In₂O₃ and β-Ga₂O₃, as H or muonium is observed to be, while DD-PBE0 and HISS put its (+1/−1) level 0.3 eV under β-Ga₂O₃'s conduction edge. In dense amorphous InGaZnO₄ each method makes the lowest H⁺ stabler than the lowest H⁻ up to the conduction edge, in all eight cells, and in HSE06 no neutral atom was stable at any of 58 sites, as measured carriers and muons imply. A hydroxyl beside two trapped electrons, which was searched after that check, is stabler than the cell's lowest H⁺ at the edge in one of them in DD-PBE0 and HISS, and in none in r²SCAN or HSE06. With no bar set, H⁻'s filled level there (at the 50 or so sites where it stood out from the valence band) was on average 27% shallower in HSE06 than a measured state that grows with H but may be OH's, and 3 to 6% deeper in HISS and DD-PBE0. Five of hydrogen's harmonic wavenumbers in crystalline ZnO and In₂O₃ were 5.3% from measured ones in r²SCAN (root mean square, with the stretches' anharmonicity taken out), which just misses our bar of 5%. HSE06's gap of amorphous InGaZnO₄ is 21% under measured ones, and DD-PBE0's and HISS's are 8 to 9% over."], "members": [{"member": "cell 1, site 138", "r²SCAN": 0.33, "HSE06": 0.14, "DD-PBE0": -0.28, "HISS": -0.07, "HSE06, relaxed": 0.11}, {"member": "cell 1, site 139", "r²SCAN": 0.4, "HSE06": 0.23, "DD-PBE0": -0.18, "HISS": 0.04, "HSE06, relaxed": 0.2}, {"member": "cell 1, site 88", "note": "Its trapped form is shallow in r²SCAN.", "r²SCAN": 0.58, "HSE06": 0.45, "DD-PBE0": 0.05, "HISS": 0.16, "HSE06, relaxed": 0.4}, {"member": "cell 1, site 99", "r²SCAN": 0.59, "HSE06": 0.35, "DD-PBE0": -0.08, "HISS": 0.1, "HSE06, relaxed": 0.32}, {"member": "cell 2, site 124", "r²SCAN": 0.43, "HSE06": 0.21, "DD-PBE0": -0.22, "HISS": -0.1, "HSE06, relaxed": 0.18}, {"member": "cell 2, site 127", "r²SCAN": 0.59, "HSE06": 0.37, "DD-PBE0": -0.06, "HISS": 0.02, "HSE06, relaxed": 0.34}, {"member": "cell 2, site 146", "r²SCAN": 0.51, "HSE06": 0.28, "DD-PBE0": -0.16, "HISS": -0.09, "HSE06, relaxed": 0.25}, {"member": "cell 2, site 80", "note": "Its trapped form is shallow in r²SCAN.", "r²SCAN": 0.8, "HSE06": 0.62, "DD-PBE0": 0.23, "HISS": 0.32}, {"member": "cell 3, site 112", "note": "Its trapped form is shallow in r²SCAN.", "r²SCAN": 0.86, "HSE06": 0.7, "DD-PBE0": 0.29, "HISS": 0.5, "HSE06, relaxed": 0.67}, {"member": "cell 3, site 120", "r²SCAN": 0.6, "HSE06": 0.4, "DD-PBE0": -0.06, "HISS": 0.03, "HSE06, relaxed": 0.38}, {"member": "cell 3, site 127", "note": "Its trapped form is shallow in r²SCAN.", "r²SCAN": 0.64, "HSE06": 0.42, "DD-PBE0": -0.04, "HISS": 0.05, "HSE06, relaxed": 0.39}, {"member": "cell 3, site 132", "note": "Its trapped form is shallow in r²SCAN.", "HSE06": 0.62, "DD-PBE0": 0.21, "HISS": 0.41}, {"member": "cell 4, site 107", "note": "Its defect led to a lower form of the cell.", "r²SCAN": 0.37, "HSE06": 0.11, "DD-PBE0": -0.36, "HISS": -0.33, "HSE06, relaxed": 0.08}, {"member": "cell 4, site 108", "note": "Its defect led to a lower form of the cell.", "r²SCAN": 0.63, "HSE06": 0.42, "DD-PBE0": -0.05, "HISS": -0.01, "HSE06, relaxed": 0.39}, {"member": "cell 4, site 70", "r²SCAN": 0.19, "HSE06": -0.08, "DD-PBE0": -0.53, "HISS": -0.43, "HSE06, relaxed": -0.14}, {"member": "cell 4, site 91", "r²SCAN": 0.49, "HSE06": 0.22, "DD-PBE0": -0.23, "HISS": -0.17, "HSE06, relaxed": 0.19}, {"member": "cell 5, site 100", "r²SCAN": 0.85, "HSE06": 0.57, "DD-PBE0": 0.11, "HISS": 0.14, "HSE06, relaxed": 0.55}, {"member": "cell 5, site 106", "r²SCAN": 0.76, "HSE06": 0.54, "DD-PBE0": 0.09, "HISS": 0.19, "HSE06, relaxed": 0.51}, {"member": "cell 5, site 107", "r²SCAN": 0.7, "HSE06": 0.44, "DD-PBE0": -0.03, "HISS": -0.05, "HSE06, relaxed": 0.41}, {"member": "cell 5, site 132", "HSE06": 0.53, "DD-PBE0": 0.1, "HISS": 0.2, "HSE06, relaxed": 0.51}, {"member": "cell 6, site 112", "note": "Its trapped form is shallow in r²SCAN.", "HSE06": 0.61, "DD-PBE0": 0.2, "HISS": 0.37, "HSE06, relaxed": 0.59}, {"member": "cell 6, site 124", "note": "Its trapped form is shallow in r²SCAN.", "r²SCAN": 0.6, "HSE06": 0.37, "DD-PBE0": -0.07, "HISS": 0.01, "HSE06, relaxed": 0.34}, {"member": "cell 6, site 73", "r²SCAN": 0.99, "HSE06": 0.77, "DD-PBE0": 0.32, "HISS": 0.38, "HSE06, relaxed": 0.74}, {"member": "cell 6, site 96", "r²SCAN": 0.73, "HSE06": 0.47, "DD-PBE0": 0.04, "HISS": 0.2, "HSE06, relaxed": 0.44}, {"member": "cell 7, site 102", "r²SCAN": 0.49, "HSE06": 0.26, "DD-PBE0": -0.2, "HISS": -0.11, "HSE06, relaxed": 0.24}, {"member": "cell 7, site 151", "HSE06": 0.63, "DD-PBE0": 0.22, "HISS": 0.47, "HSE06, relaxed": 0.6}, {"member": "cell 7, site 73", "r²SCAN": 0.34, "HSE06": 0.12, "DD-PBE0": -0.32, "HISS": -0.16, "HSE06, relaxed": 0.1}, {"member": "cell 7, site 91", "note": "Its trapped form is shallow in r²SCAN.", "r²SCAN": 0.4, "HSE06": 0.19, "DD-PBE0": -0.23, "HISS": -0.05, "HSE06, relaxed": 0.18}, {"member": "cell 8, site 103", "HSE06": 0.71, "DD-PBE0": 0.29, "HISS": 0.41, "HSE06, relaxed": 0.69}, {"member": "cell 8, site 110", "r²SCAN": 0.8, "DD-PBE0": 0.21, "HISS": 0.36, "HSE06, relaxed": 0.63}, {"member": "cell 8, site 132", "r²SCAN": 0.78, "HSE06": 0.62, "DD-PBE0": 0.21, "HISS": 0.44, "HSE06, relaxed": 0.59}, {"member": "cell 8, site 78", "r²SCAN": 0.9, "HSE06": 0.71, "DD-PBE0": 0.27, "HISS": 0.45, "HSE06, relaxed": 0.69}]}, {"quantity": "the formation energy at charge +1, in eV", "methods_and_checks": ["Plane-wave PAW DFT, in periodic amorphous cells of about 72 metal atoms that a learned potential quenched and r²SCAN relaxed. r²SCAN found the structures, and the hybrids are single points there. DD-PBE0 has 1/ε∞ of exact exchange, and HISS is a double range-separated hybrid. \"HSE06, relaxed\" is no single point, but has each structure converged again in HSE06. At each charge DFT relaxed starting structures about the site, and for a full shell that stayed there a learned potential proposed more. The lowest form at the site was taken, which needn't be the lowest in the cell. Where hops were searched, it then settled, step by step, into any lower minimum that it reaches with its electrons kept, either over less than 0.2 eV or, if that minimum is no hop away, by a way no higher than its lowest hop. Values are for the settled form unless they say otherwise. H was searched throughout one sphere, of radius 3.5 Å about an O, so its forms lie at different places. At +1 it's a hydroxyl. At −1 it was searched as H⁻ on metal, and separately as a hydroxyl beside two electrons that metals trap within 4.2 Å of the H, and a level takes the lower of those in each method unless it says otherwise. That second search mostly began by drawing two metals together as the O between them made way. It had no learned potential, hops or settling, so how fast its form arises is unknown, and charge 0 wasn't started from it. A formation energy has the Fermi level at the conduction edge, counts O from ½O₂ and H from ½H₂ at rest, and has Kumagai and Oba's correction for a charge's images. A level (q/q′) is the Fermi level at which those charges tie. Levels are counted from the same method's conduction edge in the perfect cell, with its atoms at rest, so a negative one is in the gap and a positive one in the band. A site that has no such form, as one that traps nothing, has no value. From each method's conduction edge, 29 levels lay on average 0.57 eV higher in r²SCAN than in the RPA with G₀W₀'s edge, and 0.40 higher in HSE06 (19 and 14% of G₀W₀'s gap). DD-PBE0's and HISS's differed from the RPA's by 2 and 5% of it (root mean squares), though their gaps are 17% wider. In a larger sample r²SCAN's offset from the RPA was about 60% greater in Ga₂O₃ than in In-rich films, and HSE06's 35% (from seven and eight levels), so both probably understate a fall in levels with Ga. Shallow forms may ionise in a larger cell, and are commonest in films with little Ga. We found no measured thermodynamic level or formation energy of this defect in an amorphous film, so those and their trends with composition are unchecked. r²SCAN and HSE06 make H a shallow donor in crystalline ZnO, In₂O₃ and β-Ga₂O₃, as H or muonium is observed to be, while DD-PBE0 and HISS put its (+1/−1) level 0.3 eV under β-Ga₂O₃'s conduction edge. In dense amorphous InGaZnO₄ each method makes the lowest H⁺ stabler than the lowest H⁻ up to the conduction edge, in all eight cells, and in HSE06 no neutral atom was stable at any of 58 sites, as measured carriers and muons imply. A hydroxyl beside two trapped electrons, which was searched after that check, is stabler than the cell's lowest H⁺ at the edge in one of them in DD-PBE0 and HISS, and in none in r²SCAN or HSE06. With no bar set, H⁻'s filled level there (at the 50 or so sites where it stood out from the valence band) was on average 27% shallower in HSE06 than a measured state that grows with H but may be OH's, and 3 to 6% deeper in HISS and DD-PBE0. Five of hydrogen's harmonic wavenumbers in crystalline ZnO and In₂O₃ were 5.3% from measured ones in r²SCAN (root mean square, with the stretches' anharmonicity taken out), which just misses our bar of 5%. HSE06's gap of amorphous InGaZnO₄ is 21% under measured ones, and DD-PBE0's and HISS's are 8 to 9% over."], "members": [{"member": "cell 1, site 138", "note": "Its own metals are Zn3.", "r²SCAN": -0.9, "DD-PBE0": -0.33, "HISS": -0.5, "HSE06, relaxed": -0.71}, {"member": "cell 1, site 139", "note": "Its own metals are InGaZn.", "r²SCAN": -0.74, "HSE06": -0.53, "DD-PBE0": -0.1, "HISS": -0.26, "HSE06, relaxed": -0.5}, {"member": "cell 1, site 88", "note": "Its own metals are Zn3.", "HSE06": -0.44, "DD-PBE0": 0.0, "HISS": -0.09, "HSE06, relaxed": -0.41}, {"member": "cell 1, site 99", "note": "Its own metals are Zn3.", "HSE06": -0.44, "DD-PBE0": 0.0, "HISS": -0.09, "HSE06, relaxed": -0.41}, {"member": "cell 2, site 124", "note": "Its own metals are Ga2.", "r²SCAN": -0.67, "HSE06": -0.48, "DD-PBE0": -0.08, "HISS": -0.29, "HSE06, relaxed": -0.46}, {"member": "cell 2, site 127", "note": "Its own metals are InZn2.", "r²SCAN": -0.59, "HSE06": -0.37, "DD-PBE0": 0.06, "HISS": -0.06, "HSE06, relaxed": -0.34}, {"member": "cell 2, site 146", "note": "Its own metals are GaZn.", "r²SCAN": -0.72, "HSE06": -0.5, "DD-PBE0": -0.07, "HISS": -0.17, "HSE06, relaxed": -0.48}, {"member": "cell 2, site 80", "note": "Its own metals are InZn2.", "r²SCAN": -1.07, "HSE06": -0.86, "DD-PBE0": -0.42, "HISS": -0.51}, {"member": "cell 3, site 112", "note": "Its own metals are GaZn.", "r²SCAN": -0.91, "HSE06": -0.69, "DD-PBE0": -0.26, "HISS": -0.4, "HSE06, relaxed": -0.67}, {"member": "cell 3, site 120", "note": "Its own metals are GaZn2.", "r²SCAN": -0.43, "HSE06": -0.2, "DD-PBE0": 0.23, "HISS": 0.11, "HSE06, relaxed": -0.19}, {"member": "cell 3, site 127", "note": "Its own metals are GaZn.", "r²SCAN": -0.4, "HSE06": -0.12, "DD-PBE0": 0.33, "HISS": 0.24, "HSE06, relaxed": -0.1}, {"member": "cell 3, site 132", "note": "Its own metals are InZn.", "r²SCAN": -0.9, "HSE06": -0.67, "DD-PBE0": -0.24, "HISS": -0.36}, {"member": "cell 4, site 107", "note": "Its own metals are InZn. Its defect led to a lower form of the cell.", "r²SCAN": -0.7, "HSE06": -0.4, "DD-PBE0": 0.06, "HISS": 0.03, "HSE06, relaxed": -0.38}, {"member": "cell 4, site 108", "note": "Its own metals are InZn2. Its defect led to a lower form of the cell.", "r²SCAN": -1.07, "HSE06": -0.87, "DD-PBE0": -0.39, "HISS": -0.42}, {"member": "cell 4, site 70", "note": "Its own metals are Zn3.", "r²SCAN": -0.63, "HSE06": -0.42, "DD-PBE0": 0.04, "HISS": -0.1, "HSE06, relaxed": -0.34}, {"member": "cell 4, site 91", "note": "Its own metals are InGaZn.", "r²SCAN": -0.81, "HSE06": -0.63, "DD-PBE0": -0.21, "HISS": -0.35, "HSE06, relaxed": -0.57}, {"member": "cell 5, site 100", "note": "Its own metals are GaZn.", "r²SCAN": -0.8, "HSE06": -0.62, "DD-PBE0": -0.21, "HISS": -0.41, "HSE06, relaxed": -0.6}, {"member": "cell 5, site 106", "note": "Its own metals are InZn2.", "r²SCAN": -0.54, "HSE06": -0.33, "DD-PBE0": 0.1, "HISS": -0.02, "HSE06, relaxed": -0.31}, {"member": "cell 5, site 107", "note": "Its own metals are Ga2.", "r²SCAN": -0.57, "HSE06": -0.34, "DD-PBE0": 0.09, "HISS": -0.03, "HSE06, relaxed": -0.31}, {"member": "cell 5, site 132", "note": "Its own metals are GaZn.", "r²SCAN": -0.89, "HSE06": -0.7, "DD-PBE0": -0.27, "HISS": -0.42, "HSE06, relaxed": -0.67}, {"member": "cell 6, site 112", "note": "Its own metals are Zn3.", "r²SCAN": -0.89, "HSE06": -0.78, "DD-PBE0": -0.37, "HSE06, relaxed": -0.76}, {"member": "cell 6, site 124", "note": "Its own metals are Zn3.", "HSE06": -0.38, "DD-PBE0": 0.07, "HISS": 0.05, "HSE06, relaxed": -0.35}, {"member": "cell 6, site 73", "note": "Its own metals are GaZn2.", "r²SCAN": -0.29, "HSE06": -0.03, "DD-PBE0": 0.41, "HISS": 0.33, "HSE06, relaxed": -0.01}, {"member": "cell 6, site 96", "note": "Its own metals are InZn2.", "r²SCAN": -0.66, "HSE06": -0.46, "DD-PBE0": -0.03, "HISS": -0.18, "HSE06, relaxed": -0.43}, {"member": "cell 7, site 102", "note": "Its own metals are GaZn.", "r²SCAN": -0.52, "HSE06": -0.26, "DD-PBE0": 0.18, "HISS": 0.07, "HSE06, relaxed": -0.24}, {"member": "cell 7, site 151", "note": "Its own metals are GaZn2.", "r²SCAN": -0.82, "HSE06": -0.57, "DD-PBE0": -0.13, "HISS": -0.25, "HSE06, relaxed": -0.55}, {"member": "cell 7, site 73", "note": "Its own metals are InZn.", "r²SCAN": -0.54, "HSE06": -0.31, "DD-PBE0": 0.13, "HISS": 0.02, "HSE06, relaxed": -0.29}, {"member": "cell 7, site 91", "note": "Its own metals are Zn3.", "r²SCAN": -0.59, "HSE06": -0.41, "DD-PBE0": 0.01, "HISS": -0.21, "HSE06, relaxed": -0.4}, {"member": "cell 8, site 103", "note": "Its own metals are Zn3.", "r²SCAN": -0.8, "DD-PBE0": -0.13, "HISS": -0.23, "HSE06, relaxed": -0.54}, {"member": "cell 8, site 110", "note": "Its own metals are Zn3.", "HSE06": -0.47, "DD-PBE0": -0.04, "HISS": -0.17, "HSE06, relaxed": -0.45}, {"member": "cell 8, site 132", "note": "Its own metals are InZn2.", "r²SCAN": -0.23, "HSE06": -0.04, "DD-PBE0": 0.39, "HISS": 0.25, "HSE06, relaxed": -0.02}, {"member": "cell 8, site 78", "note": "Its own metals are Zn3.", "r²SCAN": -0.77, "DD-PBE0": -0.14, "HISS": -0.24, "HSE06, relaxed": -0.54}]}, {"quantity": "the formation energy at charge −1, in eV", "methods_and_checks": ["Plane-wave PAW DFT, in periodic amorphous cells of about 72 metal atoms that a learned potential quenched and r²SCAN relaxed. r²SCAN found the structures, and the hybrids are single points there. DD-PBE0 has 1/ε∞ of exact exchange, and HISS is a double range-separated hybrid. \"HSE06, relaxed\" is no single point, but has each structure converged again in HSE06. At each charge DFT relaxed starting structures about the site, and for a full shell that stayed there a learned potential proposed more. The lowest form at the site was taken, which needn't be the lowest in the cell. Where hops were searched, it then settled, step by step, into any lower minimum that it reaches with its electrons kept, either over less than 0.2 eV or, if that minimum is no hop away, by a way no higher than its lowest hop. Values are for the settled form unless they say otherwise. H was searched throughout one sphere, of radius 3.5 Å about an O, so its forms lie at different places. At +1 it's a hydroxyl. At −1 it was searched as H⁻ on metal, and separately as a hydroxyl beside two electrons that metals trap within 4.2 Å of the H, and a level takes the lower of those in each method unless it says otherwise. That second search mostly began by drawing two metals together as the O between them made way. It had no learned potential, hops or settling, so how fast its form arises is unknown, and charge 0 wasn't started from it. A formation energy has the Fermi level at the conduction edge, counts O from ½O₂ and H from ½H₂ at rest, and has Kumagai and Oba's correction for a charge's images. A level (q/q′) is the Fermi level at which those charges tie. Levels are counted from the same method's conduction edge in the perfect cell, with its atoms at rest, so a negative one is in the gap and a positive one in the band. A site that has no such form, as one that traps nothing, has no value. From each method's conduction edge, 29 levels lay on average 0.57 eV higher in r²SCAN than in the RPA with G₀W₀'s edge, and 0.40 higher in HSE06 (19 and 14% of G₀W₀'s gap). DD-PBE0's and HISS's differed from the RPA's by 2 and 5% of it (root mean squares), though their gaps are 17% wider. In a larger sample r²SCAN's offset from the RPA was about 60% greater in Ga₂O₃ than in In-rich films, and HSE06's 35% (from seven and eight levels), so both probably understate a fall in levels with Ga. Shallow forms may ionise in a larger cell, and are commonest in films with little Ga. We found no measured thermodynamic level or formation energy of this defect in an amorphous film, so those and their trends with composition are unchecked. r²SCAN and HSE06 make H a shallow donor in crystalline ZnO, In₂O₃ and β-Ga₂O₃, as H or muonium is observed to be, while DD-PBE0 and HISS put its (+1/−1) level 0.3 eV under β-Ga₂O₃'s conduction edge. In dense amorphous InGaZnO₄ each method makes the lowest H⁺ stabler than the lowest H⁻ up to the conduction edge, in all eight cells, and in HSE06 no neutral atom was stable at any of 58 sites, as measured carriers and muons imply. A hydroxyl beside two trapped electrons, which was searched after that check, is stabler than the cell's lowest H⁺ at the edge in one of them in DD-PBE0 and HISS, and in none in r²SCAN or HSE06. With no bar set, H⁻'s filled level there (at the 50 or so sites where it stood out from the valence band) was on average 27% shallower in HSE06 than a measured state that grows with H but may be OH's, and 3 to 6% deeper in HISS and DD-PBE0. Five of hydrogen's harmonic wavenumbers in crystalline ZnO and In₂O₃ were 5.3% from measured ones in r²SCAN (root mean square, with the stretches' anharmonicity taken out), which just misses our bar of 5%. HSE06's gap of amorphous InGaZnO₄ is 21% under measured ones, and DD-PBE0's and HISS's are 8 to 9% over."], "members": [{"member": "cell 1, site 138", "r²SCAN": -0.25, "HSE06": -0.48, "DD-PBE0": -0.9, "HSE06, relaxed": -0.5}, {"member": "cell 1, site 139", "r²SCAN": 0.07, "HSE06": -0.07, "DD-PBE0": -0.47, "HISS": -0.17, "HSE06, relaxed": -0.1}, {"member": "cell 1, site 88", "note": "Its trapped form is shallow in r²SCAN.", "r²SCAN": 0.51, "HSE06": 0.47, "DD-PBE0": 0.1, "HISS": 0.22, "HSE06, relaxed": 0.38}, {"member": "cell 1, site 99", "r²SCAN": 0.54, "HSE06": 0.27, "DD-PBE0": -0.15, "HISS": 0.11, "HSE06, relaxed": 0.24}, {"member": "cell 2, site 124", "r²SCAN": 0.19, "HSE06": -0.06, "DD-PBE0": -0.52, "HISS": -0.49, "HSE06, relaxed": -0.09}, {"member": "cell 2, site 127", "r²SCAN": 0.59, "HSE06": 0.38, "DD-PBE0": -0.07, "HISS": -0.02, "HSE06, relaxed": 0.33}, {"member": "cell 2, site 146", "r²SCAN": 0.31, "HSE06": 0.06, "DD-PBE0": -0.39, "HISS": -0.35, "HSE06, relaxed": 0.03}, {"member": "cell 2, site 80", "note": "Its trapped form is shallow in r²SCAN.", "r²SCAN": 0.52, "HSE06": 0.38, "DD-PBE0": 0.03, "HISS": 0.36, "HSE06, relaxed": 0.29}, {"member": "cell 3, site 112", "note": "Its trapped form is shallow in r²SCAN.", "r²SCAN": 0.81, "HSE06": 0.71, "DD-PBE0": 0.32, "HISS": 0.6, "HSE06, relaxed": 0.67}, {"member": "cell 3, site 120", "r²SCAN": 0.77, "HSE06": 0.6, "DD-PBE0": 0.12, "HISS": 0.18, "HSE06, relaxed": 0.57}, {"member": "cell 3, site 127", "note": "Its trapped form is shallow in r²SCAN.", "r²SCAN": 0.97, "DD-PBE0": 0.45, "HISS": 0.71, "HSE06, relaxed": 0.81}, {"member": "cell 3, site 132", "note": "Its trapped form is shallow in r²SCAN.", "r²SCAN": 0.77, "HSE06": 0.58, "DD-PBE0": 0.19, "HISS": 0.46, "HSE06, relaxed": 0.54}, {"member": "cell 4, site 107", "note": "Its defect led to a lower form of the cell.", "r²SCAN": 0.04, "HSE06": -0.18, "DD-PBE0": -0.67, "HISS": -0.63, "HSE06, relaxed": -0.22}, {"member": "cell 4, site 108", "note": "Its defect led to a lower form of the cell.", "r²SCAN": 0.18, "HSE06": -0.02, "DD-PBE0": -0.49, "HISS": -0.45, "HSE06, relaxed": -0.04}, {"member": "cell 4, site 70", "r²SCAN": -0.25, "HSE06": -0.58, "DD-PBE0": -1.03, "HISS": -0.96, "HSE06, relaxed": -0.61}, {"member": "cell 4, site 91", "r²SCAN": 0.17, "HSE06": -0.19, "DD-PBE0": -0.67, "HISS": -0.68, "HSE06, relaxed": -0.2}, {"member": "cell 5, site 100", "r²SCAN": 0.89, "HSE06": 0.52, "DD-PBE0": 0.0, "HISS": -0.14, "HSE06, relaxed": 0.49}, {"member": "cell 5, site 106", "r²SCAN": 0.97, "HSE06": 0.76, "DD-PBE0": 0.29, "HISS": 0.36, "HSE06, relaxed": 0.72}, {"member": "cell 5, site 107", "r²SCAN": 0.82, "HSE06": 0.54, "DD-PBE0": 0.03, "HISS": -0.13, "HSE06, relaxed": 0.51}, {"member": "cell 5, site 132", "r²SCAN": 0.7, "HSE06": 0.37, "DD-PBE0": -0.08, "HISS": -0.01, "HSE06, relaxed": 0.34}, {"member": "cell 6, site 112", "note": "Its trapped form is shallow in r²SCAN.", "r²SCAN": 0.61, "HSE06": 0.45, "DD-PBE0": 0.03, "HISS": 0.1, "HSE06, relaxed": 0.42}, {"member": "cell 6, site 124", "note": "Its trapped form is shallow in r²SCAN.", "r²SCAN": 0.55, "HSE06": 0.37, "DD-PBE0": -0.07, "HISS": 0.06, "HSE06, relaxed": 0.33}, {"member": "cell 6, site 73", "r²SCAN": 1.17, "HSE06": 1.03, "DD-PBE0": 0.59, "HISS": 0.72, "HSE06, relaxed": 1.0}, {"member": "cell 6, site 96", "r²SCAN": 0.81, "HSE06": 0.49, "DD-PBE0": 0.05, "HISS": 0.22, "HSE06, relaxed": 0.45}, {"member": "cell 7, site 102", "r²SCAN": 0.36, "HSE06": 0.16, "DD-PBE0": -0.32, "HISS": -0.27, "HSE06, relaxed": 0.13}, {"member": "cell 7, site 151", "r²SCAN": 0.86, "HSE06": 0.68, "DD-PBE0": 0.32, "HISS": 0.69, "HSE06, relaxed": 0.66}, {"member": "cell 7, site 73", "r²SCAN": 0.13, "HSE06": -0.08, "DD-PBE0": -0.51, "HISS": -0.3, "HSE06, relaxed": -0.1}, {"member": "cell 7, site 91", "note": "Its trapped form is shallow in r²SCAN.", "r²SCAN": 0.21, "HSE06": -0.02, "DD-PBE0": -0.45, "HISS": -0.3, "HSE06, relaxed": -0.05}, {"member": "cell 8, site 103", "r²SCAN": 0.87, "HSE06": 0.87, "DD-PBE0": 0.45, "HISS": 0.59}, {"member": "cell 8, site 110", "r²SCAN": 1.2, "HSE06": 0.94, "DD-PBE0": 0.55, "HISS": 0.86, "HSE06, relaxed": 0.91}, {"member": "cell 8, site 132", "r²SCAN": 1.04, "HSE06": 0.9, "DD-PBE0": 0.45, "HISS": 0.66, "HSE06, relaxed": 0.88}, {"member": "cell 8, site 78", "r²SCAN": 1.03, "HSE06": 0.85, "DD-PBE0": 0.41}]}, {"quantity": "the level (+1/−1) from the conduction edge with H⁻ alone at −1, in eV", "methods_and_checks": ["Plane-wave PAW DFT, in periodic amorphous cells of about 72 metal atoms that a learned potential quenched and r²SCAN relaxed. r²SCAN found the structures, and the hybrids are single points there. DD-PBE0 has 1/ε∞ of exact exchange, and HISS is a double range-separated hybrid. \"HSE06, relaxed\" is no single point, but has each structure converged again in HSE06. At each charge DFT relaxed starting structures about the site, and for a full shell that stayed there a learned potential proposed more. The lowest form at the site was taken, which needn't be the lowest in the cell. Where hops were searched, it then settled, step by step, into any lower minimum that it reaches with its electrons kept, either over less than 0.2 eV or, if that minimum is no hop away, by a way no higher than its lowest hop. Values are for the settled form unless they say otherwise. H was searched throughout one sphere, of radius 3.5 Å about an O, so its forms lie at different places. At +1 it's a hydroxyl. At −1 it was searched as H⁻ on metal, and separately as a hydroxyl beside two electrons that metals trap within 4.2 Å of the H, and a level takes the lower of those in each method unless it says otherwise. That second search mostly began by drawing two metals together as the O between them made way. It had no learned potential, hops or settling, so how fast its form arises is unknown, and charge 0 wasn't started from it. A formation energy has the Fermi level at the conduction edge, counts O from ½O₂ and H from ½H₂ at rest, and has Kumagai and Oba's correction for a charge's images. A level (q/q′) is the Fermi level at which those charges tie. Levels are counted from the same method's conduction edge in the perfect cell, with its atoms at rest, so a negative one is in the gap and a positive one in the band. A site that has no such form, as one that traps nothing, has no value. From each method's conduction edge, 29 levels lay on average 0.57 eV higher in r²SCAN than in the RPA with G₀W₀'s edge, and 0.40 higher in HSE06 (19 and 14% of G₀W₀'s gap). DD-PBE0's and HISS's differed from the RPA's by 2 and 5% of it (root mean squares), though their gaps are 17% wider. In a larger sample r²SCAN's offset from the RPA was about 60% greater in Ga₂O₃ than in In-rich films, and HSE06's 35% (from seven and eight levels), so both probably understate a fall in levels with Ga. Shallow forms may ionise in a larger cell, and are commonest in films with little Ga. We found no measured thermodynamic level or formation energy of this defect in an amorphous film, so those and their trends with composition are unchecked. r²SCAN and HSE06 make H a shallow donor in crystalline ZnO, In₂O₃ and β-Ga₂O₃, as H or muonium is observed to be, while DD-PBE0 and HISS put its (+1/−1) level 0.3 eV under β-Ga₂O₃'s conduction edge. In dense amorphous InGaZnO₄ each method makes the lowest H⁺ stabler than the lowest H⁻ up to the conduction edge, in all eight cells, and in HSE06 no neutral atom was stable at any of 58 sites, as measured carriers and muons imply. A hydroxyl beside two trapped electrons, which was searched after that check, is stabler than the cell's lowest H⁺ at the edge in one of them in DD-PBE0 and HISS, and in none in r²SCAN or HSE06. With no bar set, H⁻'s filled level there (at the 50 or so sites where it stood out from the valence band) was on average 27% shallower in HSE06 than a measured state that grows with H but may be OH's, and 3 to 6% deeper in HISS and DD-PBE0. Five of hydrogen's harmonic wavenumbers in crystalline ZnO and In₂O₃ were 5.3% from measured ones in r²SCAN (root mean square, with the stretches' anharmonicity taken out), which just misses our bar of 5%. HSE06's gap of amorphous InGaZnO₄ is 21% under measured ones, and DD-PBE0's and HISS's are 8 to 9% over."], "members": [{"member": "cell 1, site 138", "r²SCAN": 1.04, "HSE06": 0.9, "DD-PBE0": 0.47, "HISS": 0.61, "HSE06, relaxed": 0.86}, {"member": "cell 1, site 139", "r²SCAN": 0.64, "HSE06": 0.47, "DD-PBE0": 0.04, "HISS": 0.21, "HSE06, relaxed": 0.44}, {"member": "cell 1, site 88", "r²SCAN": 0.71, "HSE06": 0.52, "DD-PBE0": 0.07, "HISS": 0.16, "HSE06, relaxed": 0.48}, {"member": "cell 1, site 99", "r²SCAN": 0.87, "HSE06": 0.68, "DD-PBE0": 0.23, "HISS": 0.29}, {"member": "cell 2, site 124", "r²SCAN": 0.69, "HSE06": 0.52, "DD-PBE0": 0.09, "HISS": 0.21, "HSE06, relaxed": 0.49}, {"member": "cell 2, site 127", "r²SCAN": 0.88, "HSE06": 0.68, "DD-PBE0": 0.23, "HISS": 0.33}, {"member": "cell 2, site 146", "HSE06": 0.58, "DD-PBE0": 0.12, "HISS": 0.19, "HSE06, relaxed": 0.55}, {"member": "cell 2, site 80", "r²SCAN": 1.13, "HSE06": 0.95, "DD-PBE0": 0.51, "HISS": 0.61, "HSE06, relaxed": 0.93}, {"member": "cell 3, site 112", "r²SCAN": 1.04, "HSE06": 0.87, "DD-PBE0": 0.43, "HSE06, relaxed": 0.85}, {"member": "cell 3, site 120", "r²SCAN": 0.6, "HSE06": 0.4, "DD-PBE0": -0.06, "HISS": 0.03, "HSE06, relaxed": 0.38}, {"member": "cell 3, site 127", "r²SCAN": 0.87, "HSE06": 0.63, "DD-PBE0": 0.17, "HISS": 0.23, "HSE06, relaxed": 0.61}, {"member": "cell 3, site 132", "r²SCAN": 1.04, "DD-PBE0": 0.41}, {"member": "cell 4, site 107", "note": "Its defect led to a lower form of the cell.", "r²SCAN": 0.37, "HSE06": 0.11, "DD-PBE0": -0.36, "HISS": -0.33, "HSE06, relaxed": 0.08}, {"member": "cell 4, site 108", "note": "Its defect led to a lower form of the cell.", "r²SCAN": 0.63, "HSE06": 0.42, "DD-PBE0": -0.05, "HISS": -0.01, "HSE06, relaxed": 0.39}, {"member": "cell 4, site 70", "r²SCAN": 0.55, "HSE06": 0.36, "DD-PBE0": -0.11, "HISS": -0.04, "HSE06, relaxed": 0.3}, {"member": "cell 4, site 91", "r²SCAN": 0.87, "HSE06": 0.64, "DD-PBE0": 0.18, "HISS": 0.23, "HSE06, relaxed": 0.61}, {"member": "cell 5, site 100", "r²SCAN": 0.87, "HSE06": 0.69, "DD-PBE0": 0.23, "HISS": 0.31, "HSE06, relaxed": 0.66}, {"member": "cell 5, site 106", "r²SCAN": 0.76, "HSE06": 0.54, "DD-PBE0": 0.09, "HISS": 0.19, "HSE06, relaxed": 0.51}, {"member": "cell 5, site 107", "r²SCAN": 0.7, "HSE06": 0.44, "DD-PBE0": -0.03, "HISS": -0.05, "HSE06, relaxed": 0.41}, {"member": "cell 5, site 132", "r²SCAN": 1.02, "HSE06": 0.85, "DD-PBE0": 0.4, "HISS": 0.49, "HSE06, relaxed": 0.82}, {"member": "cell 6, site 112", "r²SCAN": 0.81, "HSE06": 0.66, "DD-PBE0": 0.23, "HISS": 0.37, "HSE06, relaxed": 0.64}, {"member": "cell 6, site 124", "HSE06": 0.61, "DD-PBE0": 0.15, "HISS": 0.19, "HSE06, relaxed": 0.59}, {"member": "cell 6, site 73", "r²SCAN": 0.73, "HSE06": 0.53, "DD-PBE0": 0.09, "HISS": 0.19, "HSE06, relaxed": 0.5}, {"member": "cell 6, site 96", "DD-PBE0": 0.3, "HISS": 0.42, "HSE06, relaxed": 0.71}, {"member": "cell 7, site 102", "r²SCAN": 0.44, "HSE06": 0.21, "DD-PBE0": -0.25, "HISS": -0.17, "HSE06, relaxed": 0.18}, {"member": "cell 7, site 151", "r²SCAN": 0.94, "DD-PBE0": 0.32, "HISS": 0.53, "HSE06, relaxed": 0.72}, {"member": "cell 7, site 73", "r²SCAN": 0.77, "HSE06": 0.57, "DD-PBE0": 0.15, "HISS": 0.32, "HSE06, relaxed": 0.55}, {"member": "cell 7, site 91", "HSE06": 0.48, "DD-PBE0": 0.04, "HISS": 0.22, "HSE06, relaxed": 0.46}, {"member": "cell 8, site 103", "r²SCAN": 0.97, "HSE06": 0.74, "DD-PBE0": 0.29, "HISS": 0.41, "HSE06, relaxed": 0.72}, {"member": "cell 8, site 110", "HSE06": 0.78, "DD-PBE0": 0.35, "HISS": 0.53, "HSE06, relaxed": 0.76}, {"member": "cell 8, site 132", "r²SCAN": 0.64, "HSE06": 0.47, "DD-PBE0": 0.03, "HISS": 0.2, "HSE06, relaxed": 0.45}, {"member": "cell 8, site 78", "r²SCAN": 0.9, "HSE06": 0.71, "DD-PBE0": 0.27, "HISS": 0.45, "HSE06, relaxed": 0.69}]}, {"quantity": "the formation energy at charge −1 with H⁻ alone, in eV", "methods_and_checks": ["Plane-wave PAW DFT, in periodic amorphous cells of about 72 metal atoms that a learned potential quenched and r²SCAN relaxed. r²SCAN found the structures, and the hybrids are single points there. DD-PBE0 has 1/ε∞ of exact exchange, and HISS is a double range-separated hybrid. \"HSE06, relaxed\" is no single point, but has each structure converged again in HSE06. At each charge DFT relaxed starting structures about the site, and for a full shell that stayed there a learned potential proposed more. The lowest form at the site was taken, which needn't be the lowest in the cell. Where hops were searched, it then settled, step by step, into any lower minimum that it reaches with its electrons kept, either over less than 0.2 eV or, if that minimum is no hop away, by a way no higher than its lowest hop. Values are for the settled form unless they say otherwise. H was searched throughout one sphere, of radius 3.5 Å about an O, so its forms lie at different places. At +1 it's a hydroxyl. At −1 it was searched as H⁻ on metal, and separately as a hydroxyl beside two electrons that metals trap within 4.2 Å of the H, and a level takes the lower of those in each method unless it says otherwise. That second search mostly began by drawing two metals together as the O between them made way. It had no learned potential, hops or settling, so how fast its form arises is unknown, and charge 0 wasn't started from it. A formation energy has the Fermi level at the conduction edge, counts O from ½O₂ and H from ½H₂ at rest, and has Kumagai and Oba's correction for a charge's images. A level (q/q′) is the Fermi level at which those charges tie. Levels are counted from the same method's conduction edge in the perfect cell, with its atoms at rest, so a negative one is in the gap and a positive one in the band. A site that has no such form, as one that traps nothing, has no value. From each method's conduction edge, 29 levels lay on average 0.57 eV higher in r²SCAN than in the RPA with G₀W₀'s edge, and 0.40 higher in HSE06 (19 and 14% of G₀W₀'s gap). DD-PBE0's and HISS's differed from the RPA's by 2 and 5% of it (root mean squares), though their gaps are 17% wider. In a larger sample r²SCAN's offset from the RPA was about 60% greater in Ga₂O₃ than in In-rich films, and HSE06's 35% (from seven and eight levels), so both probably understate a fall in levels with Ga. Shallow forms may ionise in a larger cell, and are commonest in films with little Ga. We found no measured thermodynamic level or formation energy of this defect in an amorphous film, so those and their trends with composition are unchecked. r²SCAN and HSE06 make H a shallow donor in crystalline ZnO, In₂O₃ and β-Ga₂O₃, as H or muonium is observed to be, while DD-PBE0 and HISS put its (+1/−1) level 0.3 eV under β-Ga₂O₃'s conduction edge. In dense amorphous InGaZnO₄ each method makes the lowest H⁺ stabler than the lowest H⁻ up to the conduction edge, in all eight cells, and in HSE06 no neutral atom was stable at any of 58 sites, as measured carriers and muons imply. A hydroxyl beside two trapped electrons, which was searched after that check, is stabler than the cell's lowest H⁺ at the edge in one of them in DD-PBE0 and HISS, and in none in r²SCAN or HSE06. With no bar set, H⁻'s filled level there (at the 50 or so sites where it stood out from the valence band) was on average 27% shallower in HSE06 than a measured state that grows with H but may be OH's, and 3 to 6% deeper in HISS and DD-PBE0. Five of hydrogen's harmonic wavenumbers in crystalline ZnO and In₂O₃ were 5.3% from measured ones in r²SCAN (root mean square, with the stretches' anharmonicity taken out), which just misses our bar of 5%. HSE06's gap of amorphous InGaZnO₄ is 21% under measured ones, and DD-PBE0's and HISS's are 8 to 9% over."], "members": [{"member": "cell 1, site 138", "note": "Its own metals are Zn.", "r²SCAN": 1.19, "HSE06": 1.04, "DD-PBE0": 0.6, "HISS": 0.73, "HSE06, relaxed": 1.0}, {"member": "cell 1, site 139", "note": "Its own metals are InGa.", "r²SCAN": 0.54, "HSE06": 0.4, "DD-PBE0": -0.02, "HISS": 0.16, "HSE06, relaxed": 0.37}, {"member": "cell 1, site 88", "note": "Its own metals are Zn2.", "r²SCAN": 0.77, "HSE06": 0.59, "DD-PBE0": 0.14, "HISS": 0.22, "HSE06, relaxed": 0.55}, {"member": "cell 1, site 99", "note": "Its own metals are Zn2.", "r²SCAN": 1.1, "HSE06": 0.93, "DD-PBE0": 0.46, "HISS": 0.49, "HSE06, relaxed": 0.89}, {"member": "cell 2, site 124", "note": "Its own metals are Ga.", "r²SCAN": 0.72, "HSE06": 0.55, "DD-PBE0": 0.09, "HISS": 0.13, "HSE06, relaxed": 0.52}, {"member": "cell 2, site 127", "note": "Its own metals are Zn2.", "r²SCAN": 1.17, "HSE06": 0.99, "DD-PBE0": 0.53, "HISS": 0.59, "HSE06, relaxed": 0.96}, {"member": "cell 2, site 146", "note": "Its own metals are Zn2.", "r²SCAN": 0.86, "DD-PBE0": 0.17, "HISS": 0.22, "HSE06, relaxed": 0.62}, {"member": "cell 2, site 80", "note": "Its own metals are GaZn.", "r²SCAN": 1.18, "HSE06": 1.04, "DD-PBE0": 0.59, "HISS": 0.7, "HSE06, relaxed": 1.02}, {"member": "cell 3, site 112", "note": "Its own metals are GaZn.", "r²SCAN": 1.18, "HSE06": 1.06, "DD-PBE0": 0.6, "HISS": 0.72, "HSE06, relaxed": 1.03}, {"member": "cell 3, site 120", "note": "Its own metals are GaZn.", "r²SCAN": 0.77, "HSE06": 0.6, "DD-PBE0": 0.12, "HISS": 0.18, "HSE06, relaxed": 0.57}, {"member": "cell 3, site 127", "note": "Its own metals are Zn2.", "r²SCAN": 1.35, "HSE06": 1.14, "DD-PBE0": 0.67, "HISS": 0.71, "HSE06, relaxed": 1.11}, {"member": "cell 3, site 132", "note": "Its own metals are GaZn.", "r²SCAN": 1.18, "HSE06": 1.02, "DD-PBE0": 0.58, "HSE06, relaxed": 0.99}, {"member": "cell 4, site 107", "note": "Its own metals are InZn. Its defect led to a lower form of the cell.", "r²SCAN": 0.04, "HSE06": -0.18, "DD-PBE0": -0.67, "HISS": -0.63, "HSE06, relaxed": -0.22}, {"member": "cell 4, site 108", "note": "Its own metals are GaZn2. Its defect led to a lower form of the cell.", "r²SCAN": 0.18, "HSE06": -0.02, "DD-PBE0": -0.49, "HISS": -0.45, "HSE06, relaxed": -0.04}, {"member": "cell 4, site 70", "note": "Its own metals are Zn2.", "r²SCAN": 0.47, "HSE06": 0.29, "DD-PBE0": -0.17, "HISS": -0.18, "HSE06, relaxed": 0.26}, {"member": "cell 4, site 91", "note": "Its own metals are InZn.", "r²SCAN": 0.93, "DD-PBE0": 0.15, "HISS": 0.11, "HSE06, relaxed": 0.64}, {"member": "cell 5, site 100", "note": "Its own metals are Zn2.", "r²SCAN": 0.95, "DD-PBE0": 0.26, "HISS": 0.2, "HSE06, relaxed": 0.73}, {"member": "cell 5, site 106", "note": "Its own metals are InZn.", "r²SCAN": 0.97, "HSE06": 0.76, "DD-PBE0": 0.29, "HISS": 0.36, "HSE06, relaxed": 0.72}, {"member": "cell 5, site 107", "note": "Its own metals are Zn2.", "r²SCAN": 0.82, "HSE06": 0.54, "DD-PBE0": 0.03, "HISS": -0.13, "HSE06, relaxed": 0.51}, {"member": "cell 5, site 132", "note": "Its own metals are InZn.", "r²SCAN": 1.16, "HSE06": 1.0, "DD-PBE0": 0.53, "HSE06, relaxed": 0.98}, {"member": "cell 6, site 112", "note": "Its own metals are Zn2.", "r²SCAN": 0.74, "HSE06": 0.54, "DD-PBE0": 0.08, "HISS": 0.1, "HSE06, relaxed": 0.51}, {"member": "cell 6, site 124", "note": "Its own metals are Zn2.", "r²SCAN": 1.02, "HSE06": 0.85, "DD-PBE0": 0.38, "HISS": 0.44, "HSE06, relaxed": 0.82}, {"member": "cell 6, site 73", "note": "Its own metals are GaZn.", "r²SCAN": 1.17, "HSE06": 1.03, "DD-PBE0": 0.59, "HISS": 0.72, "HSE06, relaxed": 1.0}, {"member": "cell 6, site 96", "note": "Its own metals are Zn2.", "r²SCAN": 1.18, "HSE06": 1.03, "DD-PBE0": 0.57, "HISS": 0.66, "HSE06, relaxed": 1.0}, {"member": "cell 7, site 102", "note": "Its own metals are Zn2.", "r²SCAN": 0.36, "HSE06": 0.16, "DD-PBE0": -0.32, "HISS": -0.27, "HSE06, relaxed": 0.13}, {"member": "cell 7, site 151", "note": "Its own metals are GaZn.", "r²SCAN": 1.07, "DD-PBE0": 0.51, "HISS": 0.81, "HSE06, relaxed": 0.9}, {"member": "cell 7, site 73", "note": "Its own metals are Ga2.", "r²SCAN": 1.0, "DD-PBE0": 0.42, "HSE06, relaxed": 0.81}, {"member": "cell 7, site 91", "note": "Its own metals are Zn2.", "r²SCAN": 0.71, "HSE06": 0.54, "DD-PBE0": 0.1, "HISS": 0.24, "HSE06, relaxed": 0.52}, {"member": "cell 8, site 103", "note": "Its own metals are GaZn2.", "r²SCAN": 1.13, "DD-PBE0": 0.45, "HISS": 0.59, "HSE06, relaxed": 0.9}, {"member": "cell 8, site 110", "note": "Its own metals are Zn3.", "r²SCAN": 1.2, "HSE06": 1.09, "DD-PBE0": 0.66, "HISS": 0.89, "HSE06, relaxed": 1.08}, {"member": "cell 8, site 132", "note": "Its own metals are Zn2.", "r²SCAN": 1.04, "HSE06": 0.9, "DD-PBE0": 0.45, "HISS": 0.66, "HSE06, relaxed": 0.88}, {"member": "cell 8, site 78", "note": "Its own metals are Zn3.", "r²SCAN": 1.03, "HSE06": 0.85, "DD-PBE0": 0.41}]}, {"quantity": "the energy at charge −1 of the hydroxyl beside trapped electrons, over H⁻'s, in eV", "methods_and_checks": ["Plane-wave PAW DFT, in periodic amorphous cells of about 72 metal atoms that a learned potential quenched and r²SCAN relaxed. r²SCAN found the structures, and the hybrids are single points there. DD-PBE0 has 1/ε∞ of exact exchange, and HISS is a double range-separated hybrid. \"HSE06, relaxed\" is no single point, but has each structure converged again in HSE06. At each charge DFT relaxed starting structures about the site, and for a full shell that stayed there a learned potential proposed more. The lowest form at the site was taken, which needn't be the lowest in the cell. Where hops were searched, it then settled, step by step, into any lower minimum that it reaches with its electrons kept, either over less than 0.2 eV or, if that minimum is no hop away, by a way no higher than its lowest hop. Values are for the settled form unless they say otherwise. H was searched throughout one sphere, of radius 3.5 Å about an O, so its forms lie at different places. At +1 it's a hydroxyl. At −1 it was searched as H⁻ on metal, and separately as a hydroxyl beside two electrons that metals trap within 4.2 Å of the H, and a level takes the lower of those in each method unless it says otherwise. That second search mostly began by drawing two metals together as the O between them made way. It had no learned potential, hops or settling, so how fast its form arises is unknown, and charge 0 wasn't started from it. A formation energy has the Fermi level at the conduction edge, counts O from ½O₂ and H from ½H₂ at rest, and has Kumagai and Oba's correction for a charge's images. A level (q/q′) is the Fermi level at which those charges tie. Levels are counted from the same method's conduction edge in the perfect cell, with its atoms at rest, so a negative one is in the gap and a positive one in the band. A site that has no such form, as one that traps nothing, has no value. From each method's conduction edge, 29 levels lay on average 0.57 eV higher in r²SCAN than in the RPA with G₀W₀'s edge, and 0.40 higher in HSE06 (19 and 14% of G₀W₀'s gap). DD-PBE0's and HISS's differed from the RPA's by 2 and 5% of it (root mean squares), though their gaps are 17% wider. In a larger sample r²SCAN's offset from the RPA was about 60% greater in Ga₂O₃ than in In-rich films, and HSE06's 35% (from seven and eight levels), so both probably understate a fall in levels with Ga. Shallow forms may ionise in a larger cell, and are commonest in films with little Ga. We found no measured thermodynamic level or formation energy of this defect in an amorphous film, so those and their trends with composition are unchecked. r²SCAN and HSE06 make H a shallow donor in crystalline ZnO, In₂O₃ and β-Ga₂O₃, as H or muonium is observed to be, while DD-PBE0 and HISS put its (+1/−1) level 0.3 eV under β-Ga₂O₃'s conduction edge. In dense amorphous InGaZnO₄ each method makes the lowest H⁺ stabler than the lowest H⁻ up to the conduction edge, in all eight cells, and in HSE06 no neutral atom was stable at any of 58 sites, as measured carriers and muons imply. A hydroxyl beside two trapped electrons, which was searched after that check, is stabler than the cell's lowest H⁺ at the edge in one of them in DD-PBE0 and HISS, and in none in r²SCAN or HSE06. With no bar set, H⁻'s filled level there (at the 50 or so sites where it stood out from the valence band) was on average 27% shallower in HSE06 than a measured state that grows with H but may be OH's, and 3 to 6% deeper in HISS and DD-PBE0. Five of hydrogen's harmonic wavenumbers in crystalline ZnO and In₂O₃ were 5.3% from measured ones in r²SCAN (root mean square, with the stretches' anharmonicity taken out), which just misses our bar of 5%. HSE06's gap of amorphous InGaZnO₄ is 21% under measured ones, and DD-PBE0's and HISS's are 8 to 9% over."], "members": [{"member": "cell 1, site 138", "r²SCAN": -1.44, "HSE06": -1.52, "DD-PBE0": -1.5, "HISS": -1.38, "HSE06, relaxed": -1.5}, {"member": "cell 1, site 139", "r²SCAN": -0.47, "HSE06": -0.47, "DD-PBE0": -0.44, "HISS": -0.33, "HSE06, relaxed": -0.47}, {"member": "cell 1, site 88", "note": "Its trapped form is shallow in r²SCAN.", "r²SCAN": -0.26, "HSE06": -0.13, "DD-PBE0": -0.04, "HISS": 0.14, "HSE06, relaxed": -0.17}, {"member": "cell 1, site 99", "HSE06": -0.66, "DD-PBE0": -0.61, "HISS": -0.38, "HSE06, relaxed": -0.66}, {"member": "cell 2, site 124", "r²SCAN": -0.53, "HSE06": -0.61, "DD-PBE0": -0.61, "HISS": -0.62, "HSE06, relaxed": -0.61}, {"member": "cell 2, site 127", "r²SCAN": -0.58, "HSE06": -0.61, "DD-PBE0": -0.6, "HISS": -0.61, "HSE06, relaxed": -0.63}, {"member": "cell 2, site 146", "r²SCAN": -0.55, "HSE06": -0.59, "DD-PBE0": -0.57, "HISS": -0.57, "HSE06, relaxed": -0.6}, {"member": "cell 2, site 80", "note": "Its trapped form is shallow in r²SCAN.", "r²SCAN": -0.66, "HSE06": -0.67, "HISS": -0.35, "HSE06, relaxed": -0.73}, {"member": "cell 3, site 112", "note": "Its trapped form is shallow in r²SCAN.", "r²SCAN": -0.37, "HSE06": -0.35, "DD-PBE0": -0.28, "HISS": -0.11, "HSE06, relaxed": -0.36}, {"member": "cell 3, site 120", "r²SCAN": 0.17, "HSE06": 0.14, "DD-PBE0": 0.21, "HISS": 0.47, "HSE06, relaxed": 0.14}, {"member": "cell 3, site 127", "note": "Its trapped form is shallow in r²SCAN.", "r²SCAN": -0.38, "HSE06": -0.31, "DD-PBE0": -0.22, "HISS": 0.05, "HSE06, relaxed": -0.3}, {"member": "cell 3, site 132", "note": "Its trapped form is shallow in r²SCAN.", "r²SCAN": -0.41, "HSE06": -0.45, "DD-PBE0": -0.4, "HISS": -0.3, "HSE06, relaxed": -0.46}, {"member": "cell 4, site 107", "note": "Its defect led to a lower form of the cell.", "r²SCAN": 0.17, "HSE06": 0.25, "DD-PBE0": 0.33, "HISS": 0.57, "HSE06, relaxed": 0.24}, {"member": "cell 4, site 108", "note": "Its defect led to a lower form of the cell.", "r²SCAN": 0.1, "HSE06": 0.06, "DD-PBE0": 0.09, "HISS": 0.2, "HSE06, relaxed": 0.06}, {"member": "cell 4, site 70", "r²SCAN": -0.72, "HSE06": -0.88, "DD-PBE0": -0.86, "HISS": -0.78, "HSE06, relaxed": -0.88}, {"member": "cell 4, site 91", "DD-PBE0": -0.82}, {"member": "cell 5, site 100", "r²SCAN": -0.05, "HSE06": -0.23, "DD-PBE0": -0.26, "HISS": -0.34, "HSE06, relaxed": -0.23}, {"member": "cell 5, site 106", "r²SCAN": 0.03, "HSE06": 0.09, "DD-PBE0": 0.15, "HISS": 0.28, "HSE06, relaxed": 0.1}, {"member": "cell 5, site 107", "r²SCAN": 0.09, "HSE06": 0.09, "DD-PBE0": 0.17, "HISS": 0.39, "HSE06, relaxed": 0.1}, {"member": "cell 5, site 132", "r²SCAN": -0.46, "HSE06": -0.63, "DD-PBE0": -0.61, "HISS": -0.57, "HSE06, relaxed": -0.64}, {"member": "cell 6, site 112", "note": "Its trapped form is shallow in r²SCAN.", "r²SCAN": -0.12, "HSE06": -0.09, "DD-PBE0": -0.05, "HISS": 0.14, "HSE06, relaxed": -0.1}, {"member": "cell 6, site 124", "note": "Its trapped form is shallow in r²SCAN.", "r²SCAN": -0.47, "HSE06": -0.48, "DD-PBE0": -0.45, "HISS": -0.38, "HSE06, relaxed": -0.49}, {"member": "cell 6, site 73", "r²SCAN": 0.08, "HSE06": 0.07, "DD-PBE0": 0.1, "HISS": 0.17, "HSE06, relaxed": 0.07}, {"member": "cell 6, site 96", "r²SCAN": -0.37, "HSE06": -0.54, "DD-PBE0": -0.52, "HISS": -0.44, "HSE06, relaxed": -0.54}, {"member": "cell 7, site 102", "r²SCAN": 0.31, "HSE06": 0.36, "DD-PBE0": 0.44, "HISS": 0.67, "HSE06, relaxed": 0.34}, {"member": "cell 7, site 151", "r²SCAN": -0.21, "HSE06": -0.24, "DD-PBE0": -0.2, "HISS": -0.11, "HSE06, relaxed": -0.24}, {"member": "cell 7, site 73", "r²SCAN": -0.87, "HSE06": -0.91, "DD-PBE0": -0.93, "HISS": -0.95, "HSE06, relaxed": -0.91}, {"member": "cell 7, site 91", "note": "Its trapped form is shallow in r²SCAN.", "r²SCAN": -0.5, "HSE06": -0.57, "DD-PBE0": -0.55, "HISS": -0.55, "HSE06, relaxed": -0.57}, {"member": "cell 8, site 103", "r²SCAN": -0.26, "HSE06": -0.05, "DD-PBE0": 0.05, "HISS": 0.28, "HSE06, relaxed": -0.06}, {"member": "cell 8, site 110", "note": "Its trapped form is shallow in r²SCAN.", "r²SCAN": 0.01, "HSE06": -0.15, "DD-PBE0": -0.11, "HISS": -0.03, "HSE06, relaxed": -0.16}, {"member": "cell 8, site 132", "note": "Its trapped form is shallow in r²SCAN.", "r²SCAN": 0.06, "HSE06": 0.05, "DD-PBE0": 0.08, "HISS": 0.14, "HSE06, relaxed": 0.04}, {"member": "cell 8, site 78", "r²SCAN": 0.28, "HSE06": 0.24, "DD-PBE0": 0.25, "HISS": 0.23, "HSE06, relaxed": 0.24}]}, {"quantity": "the barrier of the lowest hop found at charge +1 (the proton moves to another O), in eV"}, {"quantity": "the barrier of the lowest hop found at charge −1 (H moves among the metals), in eV"}, {"quantity": "the barrier of the lowest hop found at charge −1 (from H on metal to a hydroxyl), in eV"}]}